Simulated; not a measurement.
{"formula": "SrTiV2O8", "space_group": "C2/m", "property": "spin–orbit splittings at the band edges", "method": {"name": "r²SCAN with spin–orbit coupling", "program": "dft", "known_error": "In our tests on 11 semiconductors with no atom heavier than tellurium, r²SCAN's split-off energies were typically 5% under the measured ones (in Carrier and Wei, arXiv:cond-mat/0403409), while its gaps are usually too narrow, and its spin splittings have had only one test against measurement (Sakano et al., arXiv:1205.3005)."}, "notes": ["The bands, and so the gap, were made self-consistent with spin–orbit coupling, with no atom moved.", "The crystal has an inversion, which with time reversal keeps every level twofold, so no band's spins are split.", "Coordinates of k are in the reciprocal axes of the conventional cell.", "The remaining notes are on the crystal's structure and ground state.", "In our tests on thirteen oxides of pentavalent V, the gap in r²SCAN was from 13% narrower than the measured one to 30% wider, and more often wider."], "caution": "The crystal's structure or ground state is in some doubt; see the notes after the results.", "structure": {"cell": {"a": 8.569, "b": 5.608, "c": 7.175, "beta": 91.98}, "sites": [["Sr", "2a", 0, 0, 0], ["Ti", "2c", 0, 0, 0.5], ["V", "4i", 0.367, 0, 0.7182], ["O", "4i", 0.2213, 0, 0.5523], ["O", "4i", 0.2962, 0, 0.9287], ["O", "8j", 0.022, 0.2403, 0.3037]], "relaxed_in": "r²SCAN", "starting_structure": "a calculated one, made by putting other elements into a structure from the Materials Project or the Crystallography Open Database and relaxing it with the learned potential PET-OMat"}, "values": {"r²SCAN_gap_without_the_coupling_eV": 2.72, "r²SCAN_gap_with_the_coupling_eV": 2.72, "valence_top_at": "zone-boundary point k = (0, 0, 0.5)", "conduction_bottom_at": "Γ", "valence_spin_splitting_meV": 0, "valence_spin_splitting_coefficient_α_eV_Å": 0, "conduction_spin_splitting_meV": 0, "conduction_spin_splitting_coefficient_α_eV_Å": 0}, "ground_state": {"method": "r²SCAN", "program": "dft", "energy_above_hull_meV_per_atom": 5, "magnetic_order": "none"}, "notes_on_the_results": {"notes": ["Without the coupling, neither edge is a threefold level that lies clear of the other bands, so no split-off energy is given.", "The remaining notes are on the crystal's structure and ground state.", "The crystal lies 5 meV per atom above another structure of this formula, one built by analogy with a form of SrTiP₂O₈, in space group C2/c."]}, "run_times": {"this_property": ["r²SCAN+SOC single point with band energies (12 atoms, 64 k-points, with a search for the band edges over many further k-points): 14 s on 16 vCPUs (AMD EPYC)."]}}